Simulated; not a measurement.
{"formula": "Sc4TiRh5", "space_group": "P4/mmm", "property": "relaxed structure and formation energy", "method": {"name": "r²SCAN", "program": "dft", "known_error": "On alloys and other crystals with few anions or none in our tests, it missed measured formation enthalpies by 0.05 eV per atom and volumes by 1.5% on average. Its competing phases and elements may have used any of our builds. Put on one zero, their energies agreed within 0.13 meV per atom in nine of ten, but about one magnetic run in fifty ended in another state."}, "notes": ["A learned potential took the relaxation's first steps, and DFT finished it. No distortion of lower symmetry was looked for, except any that an order of spins or orbitals brings, so the crystal may be unstable against one.", "The hull is built from a list of measured and predicted phases of these elements, in the same method. Most of those were relaxed by a learned potential and then loosely by DFT, which in a few left the potential's cell as it was.", "In our tests the cohesive energies of 22 transition metals missed by 0.4 eV per atom on average, and a compound carries its elements' errors in proportion.", "The states at the Fermi level are averaged over about 0.1 eV.", "A label such as Sc1 counts that element's sites, in the structure's order.", "The formation energy is relative to hcp Sc (ferromagnetic in r²SCAN, unlike the real metal; the moments lower that metal by about 40 meV per Sc atom), ω-Ti (lower in r²SCAN than its usual form) and fcc Rh.", "Our list of phases has no other structure of this formula, so none was compared."], "values": {"formation_energy_eV_per_atom": -1.009, "energy_above_hull_meV_per_atom": 13, "cohesive_energy_eV_per_atom": 5.81, "band_gap_eV": 0.0, "states_at_fermi_level_per_eV_per_atom": 0.55, "unenhanced_sommerfeld_coefficient_mJ_per_K2_per_mol_of_atoms": 1.29, "density_g_per_cm3": 7.61, "volume_Å3_per_atom": 16.2, "magnetic_order": "none", "dimensions_of_bonding": 3, "is_polar": false, "nearest_neighbours_Å": {"Ti–Rh": 2.68, "Sc–Rh": 2.76}, "neighbours": {"Sc1": "8 Rh (4 at 2.76 and 4 at 2.82 Å), 1 Ti at 3.16 Å and 5 Sc (4 at 3.18 and 1 at 3.23 Å)", "Sc2": "8 Rh (4 at 2.77 and 4 at 2.78 Å) and 6 Sc (4 at 3.18 and 2 at 3.23 Å)", "Ti": "8 Rh at 2.68 Å, 2 Sc at 3.16 Å and 4 Ti at 3.18 Å", "Rh1": "8 Sc at 2.77 Å and 6 Rh (4 at 3.18 and 2 at 3.25 Å)", "Rh2": "4 Ti at 2.68 Å, 4 Sc at 2.82 Å and 5 Rh (1 at 2.93 and 4 at 3.18 Å)", "Rh3": "8 Sc (4 at 2.76 and 4 at 2.78 Å) and 6 Rh (4 at 3.18, 1 at 3.25 and 1 at 3.29 Å)"}, "lowest_mixture_of_other_formulas": [{"formula": "ScRh", "space_group": "Pm-3m", "share_of_atoms": 0.8, "formation_energy_eV_per_atom": -1.075, "structure_is_from": "the Materials Project"}, {"formula": "TiRh", "space_group": "Cmcm", "share_of_atoms": 0.2, "formation_energy_eV_per_atom": -0.814, "structure_is_by_analogy": true}], "energy_above_that_mixture_meV_per_atom": 13}, "structure": {"cell": {"a": 3.182, "c": 16.001}, "sites": [["Sc", "2g", 0, 0, 0.1973], ["Sc", "2g", 0, 0, 0.399], ["Ti", "1a", 0, 0, 0], ["Rh", "1d", 0.5, 0.5, 0.5], ["Rh", "2h", 0.5, 0.5, 0.0914], ["Rh", "2h", 0.5, 0.5, 0.2967]], "relaxed_in": "r²SCAN", "before_relaxation": {"source": "a calculated one from the Alexandria database", "space_group": "P4/mmm", "cell": {"a": 3.163, "c": 16.48}, "sites": [["Sc", "2g", 0, 0, 0.1969], ["Sc", "2g", 0, 0, 0.3989], ["Ti", "1a", 0, 0, 0], ["Rh", "1d", 0.5, 0.5, 0.5], ["Rh", "2h", 0.5, 0.5, 0.0908], ["Rh", "2h", 0.5, 0.5, 0.2965]]}}, "notes_on_the_results": {"notes": ["The relaxed crystal is itself among the listed phases, one from Alexandria.", "No lower state came from starting with parallel or opposed spins."]}, "run_times": {"relaxation_and_ground_state": ["The learned potential PET-MAD, first guess at the structure, which DFT may not use (10 atoms): 9 s on 4 vCPUs (AMD EPYC).", "r²SCAN single point, 6 runs (10 atoms): from 9 s (256 k-points, light settings) to 19 s (256 k-points, spin-polarised, light settings) on 4 vCPUs (AMD EPYC), summing to 92 s.", "r²SCAN single point, 4 runs (20 atoms, 128 k-points, spin-polarised, light settings): 10 to 17 s each on 16 vCPUs (AMD EPYC), summing to 55 s.", "r²SCAN relaxation (10 atoms, 288 k-points, 6 steps): 12 s on 16 vCPUs (AMD EPYC).", "r²SCAN single point with band energies (10 atoms, 288 k-points, bands at 162 k-points): 11 s on 16 vCPUs (AMD EPYC).", "Together these used 28 vCPU-minutes."]}}